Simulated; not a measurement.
{"subject": "A step of wet etching: the Al–N bond of Al(NH₂)₂(NH₃)–NHAl(NH₂)₂(NH₃), attacked in water by HF with H₃O⁺, with 3 further water molecules", "context": "The cluster is a free molecule that stands for one site of AlN, with no lattice to hold it. A metal starts with at most four neighbours here, fewer than it has in many solids, and so may react far more easily than its film. Its levels include its uptake of water, which is taken to be fast, so they aren't like for like with a nonmetal's. It can take up only the case's own few waters, which it shares with any second metal, so it may still have too few. The etchant is met in acidified HF. Clusters and etchants are crossed systematically, so this needn't be a workable etch, and one step's rate isn't a film's etch rate.", "cluster_smiles": "[NH2][Al]([NH2])(<-[NH3])[NH:2][Al:1]([NH2])([NH2])<-[NH3]", "etchant_smiles": "[FH:3].[OH3+]", "numbered_atoms": "1 is the centre, 2 leaves it, and 3 or an atom like it attacks. Protons on N, O, S and halogens are free to move, so the names are of the starting forms.", "total_charge": 1, "method": {"search": "A learned potential (OrbMol-v2), with a correction for the solvent that we fitted to DFT, searched at random for the complexes, intermediates and saddles, with protons passing directly or by way of the other molecules. It kept only paths on which the named etchant breaks the named bond, though a water may bind the centre too, and which leave the cluster's other bonds whole. So an attack by another of the molecules, on another bond or on a capping group may be faster. It also left out structures with a further bridge to a metal, which can be much lower. Most of that search ran on a quicker network that we taught to copy the potential, which then refined the lowest. A second search tried more of the waters on each metal, and other ways of sharing them and their protons, at the minima and saddles of the likelier paths, and a third did so again at those that then seemed to decide the barrier. DFT converged those that seemed clearly lower, and ωB97M-V chose among them. B3LYP-D4 binds each of a metal's ligands about 10 kJ/mol more weakly than ωB97M-V. That, and its liking for H₃O⁺, were then allowed for in choosing those forms, the paths and the side wells. All structures are closed shells, so no path by way of radicals, or of the solid's own electrons and holes, was searched.", "structures_and_vibrations": "B3LYP-D4 in PySCF, in a C-PCM continuum of water with SMD's radii (but at least 2 Å for metals), then converged the lowest candidates, followed each saddle downhill to both its ends by relaxations in short steps, and gave the vibrations, by differences of its forces. Its basis is def2-SVP on H to F, and def2-TZVP on heavier atoms without the main groups' f functions, with diffuse functions on N, chalcogens and halogens. Every structure, vibration and energy here is from DFT or beyond. ", "energies": "Final energies are single points by PySCF, in the def2-TZVPD basis with density fitting, in SMD's continuum of water at 25 °C, with SMD18's radii for Br and I and at least 2 Å for each metal. Elements past Kr have def2's scalar-relativistic core potentials, and there is no other relativity, no spin–orbit coupling and no counterpoise correction. The second continuum is C-PCM, with 1.2 times the van der Waals radii (1.32 Å for H, and at least 2.4 Å for metals) and no surface tensions. The values in a vacuum are on the same structures. There most ions with two or more negative charges don't bind their last electrons, which only the basis holds in. CCSD(T) is a composite estimate of its basis limit in a vacuum, with ωB97M-V's solvation energy added: Hartree–Fock in quadruple zeta, MP2's correlation extrapolated from triple and quadruple zeta (both by PySCF), and Psi4's DLPNO-CCSD(T) less its local MP2 in triple zeta, with its normal cut-offs, but for a tight one on pairs and looser ones on triples. The bases are jun-cc-pV(n+d)Z for H, B to F and Al to Cl, cc-pwCVnZ for the d block, and aug-cc-pwCVnZ less its highest diffuse shell for the heavier p block, with core potentials from Cu on. The d block's outer cores and the heavier p block's d shells are correlated, and other cores are frozen. On 14 small reactions of ours, the local approximation was 0.014 eV (0.6% of their mean size) from canonical CCSD(T) on average, and at most 0.04 eV (3%), and bound every complex a little too weakly.", "charges_and_bond_orders": "Charges, Wiberg's bond orders (both in intrinsic atomic orbitals) and frontier levels are ωB97M-V's in SMD. Atoms are numbered by their lines in that point's own structure, and angles are in degrees.", "free_energies": "A free energy adds to each method's energy the zero-point and thermal terms of a rigid rotor and harmonic oscillator, with Grimme's free-rotor entropy for soft modes, at 1 mol/L. Each state is the lowest arrangement that was found for it, with no symmetry number or entropy of conformers, so values are for one bond. Changes of conformer and of hydrogen bonds, the moves of protons away from an intermediate's centre or within the reactants' and products' complexes, and a metal's uptake of water are all taken to be fast.", "barriers_and_rates": "The barrier is the largest rise in free energy along the path, from the separate reactants, their complex, or any intermediate that is reached before that rise's top. B3LYP-D4, with estimated thermal terms, judges which minima off the path are so reached. But where such a minimum seemed deep enough to raise the barrier, and its way in lay within about 30 kJ/mol of that top, ωB97M-V at 25 °C settles it for all methods. Every method's barrier is along the path that is lowest by ωB97M-V, which needn't be its own lowest. Rates are Eyring's, with no tunnelling or recrossing. The continuum is that of pure water at 25 °C at every temperature, which is a rough stand-in for a hot or concentrated bath, and its own entropy is counted in the energy. Bringing molecules together costs a gas's entropy here, so a barrier from the separate reactants probably grows too fast with temperature, by roughly 15 kJ/mol in 100 K, and these rates give no reliable activation energy."}, "known_errors": "These calculations missed their check against measurements, in every method. On 31 measured rates of molecules in water, ωB97M-V's barriers are 13 kJ/mol (17%) off on average, which is over a hundredfold in rate. It orders 49 of 53 clearly different pairs of molecules' rates rightly, but its differences are about as far off as the measured ones are large. Against 19 etch rates of Si, Ge and their compounds, each taken as one site's barrier, it's 27 kJ/mol (30%) off, and orders only 16 of 21 clear pairs rightly, so it doesn't predict selectivities. Its 22 activation energies are 30 kJ/mol (51%) too low on average. No molecule tested an oxidation, fluoride's attack on Si, or any bond of Si or Ge but Si–O, and nothing tested HfO₂, ZrO₂, a low-k film or any III–V compound but AlN. For metals, ωB97M-V's barriers are 15 kJ/mol (29%) too low on average for eight exchanges on dissolved Al and Ga. Against nine etch rates of metals' oxides they are 44 (54%) too low, and order only 8 of 14 clear pairs rightly. In our own tests, three new searches in place of the one, with an earlier and less thorough way of following them up, moved 102 barriers by 4 kJ/mol (6%) on average, 13 of them by over 10, and by at most 26. Converging and vibrating the structures again in a triple-zeta basis on every atom moved 21 smaller cases' barriers by 1.2 kJ/mol (1.4%) on average, and by at most 4. The forces leave out the grid's response. Adding it, on a finer grid, moved 34 structures' free energies by 0.3 kJ/mol on average (0.4% of a typical barrier), and by at most 3.", "separate_reactants": {"about": "The zero of every level is the cluster alone at 1 mol/L, and the etchant together with its waters at 1 mol/L, each in the continuum. That leaves out the coming together of HF and H₃O⁺ from a dilute bath, whose free energy is +21 kJ/mol by ωB97M-V at 1 mol/L, from three waters round each. The cluster's form has NH₂(Al) and NH₂(Al)(Al) in place of the named form's NH(Al)(Al) and NH₃(Al), since none was found that is clearly lower by ωB97M-V. Its metal has taken up no more water there, so the other levels include any that it then binds.", "cluster": {"centre": "Al6", "centre's_charge": 1.43, "centre's_neighbours": [{"atoms": "Al6–N5", "group": "NH₂(Al), which leaves", "length_ang": 1.919, "bond_order": 0.46, "charge": -1.05, "hydrogen_bonds_accepted": 0}, {"atoms": "Al6–N7", "group": "NH₂", "length_ang": 1.812, "bond_order": 0.75, "charge": -1.11, "hydrogen_bonds_accepted": 0, "angle_from_the_leaving_atom": 119}, {"atoms": "Al6–N8", "group": "NH₂", "length_ang": 1.807, "bond_order": 0.75, "charge": -1.11, "hydrogen_bonds_accepted": 0, "angle_from_the_leaving_atom": 107}, {"atoms": "Al6–N9", "group": "NH₃", "length_ang": 1.961, "bond_order": 0.4, "charge": -0.84, "hydrogen_bonds_accepted": 0, "angle_from_the_leaving_atom": 98}], "highest_filled_eV": -8.547, "lowest_empty_eV": 0.521}, "etchant_with_its_waters": {"molecules": "HF + H₃O⁺ + 3 H₂O", "highest_filled_eV": -12.274, "imaginary_modes_counted_as_real_per_cm": ["30i"]}}, "mechanism": "binding first: the metal takes a new group, beside its waters or in place of one, and the bond breaks afterwards", "lowest_path_found": [{"point": "the reactants' complex", "molecules": "Al₂H₂₅N₇O₄²⁺ + F⁻", "free_energy_at_25_C_kJ_per_mol": {"ωB97M-V": -425.7, "PBE0-D3(BJ)": -407.0, "r²SCAN-D4": -428.3, "LC-ωPBE-D3(BJ)": -435.7, "ωB97M-V in C-PCM": -421.2}, "energy_without_thermal_terms_by_ωB97M-V_kJ_per_mol": -548.6, "centre": "Al6", "centre's_charge": 1.39, "centre's_neighbours": [{"atoms": "Al6–N5", "group": "NH₂(Al), which leaves", "length_ang": 1.997, "bond_order": 0.43, "charge": -0.99, "hydrogen_bonds_accepted": 0}, {"atoms": "Al6–N7", "group": "NH₃", "length_ang": 2.123, "bond_order": 0.33, "charge": -0.79, "hydrogen_bonds_accepted": 0, "angle_from_the_leaving_atom": 88}, {"atoms": "Al6–N8", "group": "NH₃", "length_ang": 2.077, "bond_order": 0.35, "charge": -0.8, "hydrogen_bonds_accepted": 0, "angle_from_the_leaving_atom": 90}, {"atoms": "Al6–N9", "group": "NH₃", "length_ang": 2.11, "bond_order": 0.34, "charge": -0.78, "hydrogen_bonds_accepted": 0, "angle_from_the_leaving_atom": 171}, {"atoms": "Al6–O11", "group": "OH", "length_ang": 1.853, "bond_order": 0.52, "charge": -0.98, "hydrogen_bonds_accepted": 1, "angle_from_the_leaving_atom": 90}, {"atoms": "Al6–O12", "group": "OH", "length_ang": 1.878, "bond_order": 0.46, "charge": -0.92, "hydrogen_bonds_accepted": 1, "angle_from_the_leaving_atom": 100}], "imaginary_modes_counted_as_real_per_cm": ["15i"]}, {"point": "saddle 1", "what": "Between the two ends of its descents, Al6–F10 forms.", "unstable_mode_per_cm": "109i", "that_mode_mostly_changes": ["Al6–F10"], "free_energy_at_25_C_kJ_per_mol": {"ωB97M-V": -385.1, "PBE0-D3(BJ)": -367.7, "r²SCAN-D4": -385.1, "LC-ωPBE-D3(BJ)": -395.3, "ωB97M-V in C-PCM": -375.7}, "energy_without_thermal_terms_by_ωB97M-V_kJ_per_mol": -505.1, "centre": "Al6", "centre's_charge": 1.46, "centre's_neighbours": [{"atoms": "Al6–N5", "group": "NH₂(Al), which leaves", "length_ang": 1.951, "bond_order": 0.47, "charge": -1.0, "hydrogen_bonds_accepted": 0}, {"atoms": "Al6–N7", "group": "NH₃", "length_ang": 2.081, "bond_order": 0.36, "charge": -0.79, "hydrogen_bonds_accepted": 0, "angle_from_the_leaving_atom": 170}, {"atoms": "Al6–N8", "group": "NH₃", "length_ang": 1.983, "bond_order": 0.4, "charge": -0.82, "hydrogen_bonds_accepted": 0, "angle_from_the_leaving_atom": 91}, {"atoms": "Al6–N9", "group": "NH₃", "length_ang": 1.999, "bond_order": 0.4, "charge": -0.82, "hydrogen_bonds_accepted": 0, "angle_from_the_leaving_atom": 91}, {"atoms": "Al6–F10", "group": "F", "length_ang": 2.866, "bond_order": 0.09, "charge": -0.77, "hydrogen_bonds_accepted": 2, "angle_from_the_leaving_atom": 86}, {"atoms": "Al6–O12", "group": "OH", "length_ang": 1.776, "bond_order": 0.61, "charge": -0.96, "hydrogen_bonds_accepted": 1, "angle_from_the_leaving_atom": 96}]}, {"point": "intermediate 1", "what": "an intermediate with the bond whole, and a new group other than water on the metal", "molecules": "Al₂H₂₃N₇O₃F⁺ + H₂O", "free_energy_at_25_C_kJ_per_mol": {"ωB97M-V": -457.9, "PBE0-D3(BJ)": -435.2, "r²SCAN-D4": -456.6, "LC-ωPBE-D3(BJ)": -463.8, "ωB97M-V in C-PCM": -456.1}, "energy_without_thermal_terms_by_ωB97M-V_kJ_per_mol": -576.4, "centre": "Al6", "centre's_charge": 1.43, "centre's_neighbours": [{"atoms": "Al6–N5", "group": "NH₂(Al), which leaves", "length_ang": 2.005, "bond_order": 0.42, "charge": -1.0, "hydrogen_bonds_accepted": 0}, {"atoms": "Al6–N7", "group": "NH₃", "length_ang": 2.057, "bond_order": 0.34, "charge": -0.81, "hydrogen_bonds_accepted": 0, "angle_from_the_leaving_atom": 93}, {"atoms": "Al6–N8", "group": "NH₃", "length_ang": 2.064, "bond_order": 0.35, "charge": -0.81, "hydrogen_bonds_accepted": 0, "angle_from_the_leaving_atom": 87}, {"atoms": "Al6–N9", "group": "NH₃", "length_ang": 2.109, "bond_order": 0.33, "charge": -0.79, "hydrogen_bonds_accepted": 0, "angle_from_the_leaving_atom": 174}, {"atoms": "Al6–F10", "group": "F", "length_ang": 1.808, "bond_order": 0.46, "charge": -0.71, "hydrogen_bonds_accepted": 0, "angle_from_the_leaving_atom": 93}, {"atoms": "Al6–O12", "group": "OH", "length_ang": 1.867, "bond_order": 0.49, "charge": -0.96, "hydrogen_bonds_accepted": 1, "angle_from_the_leaving_atom": 95}]}, {"point": "saddle 2", "what": "Between the two ends of its descents, Al6–N5 breaks.", "unstable_mode_per_cm": "117i", "that_mode_mostly_changes": ["N5–Al6"], "free_energy_at_25_C_kJ_per_mol": {"ωB97M-V": -384.9, "PBE0-D3(BJ)": -364.7, "r²SCAN-D4": -386.3, "LC-ωPBE-D3(BJ)": -385.2, "ωB97M-V in C-PCM": -382.0}, "energy_without_thermal_terms_by_ωB97M-V_kJ_per_mol": -496.4, "centre": "Al6", "centre's_charge": 1.49, "centre's_neighbours": [{"atoms": "Al6–N5", "group": "NH₂(Al), which leaves", "length_ang": 3.179, "bond_order": 0.08, "charge": -1.05, "hydrogen_bonds_accepted": 1}, {"atoms": "Al6–N7", "group": "NH₃", "length_ang": 2.004, "bond_order": 0.38, "charge": -0.83, "hydrogen_bonds_accepted": 0, "angle_from_the_leaving_atom": 79}, {"atoms": "Al6–N8", "group": "NH₃", "length_ang": 2.003, "bond_order": 0.39, "charge": -0.81, "hydrogen_bonds_accepted": 0, "angle_from_the_leaving_atom": 85}, {"atoms": "Al6–N9", "group": "NH₃", "length_ang": 1.998, "bond_order": 0.37, "charge": -0.82, "hydrogen_bonds_accepted": 0, "angle_from_the_leaving_atom": 65}, {"atoms": "Al6–F10", "group": "F", "length_ang": 1.782, "bond_order": 0.46, "charge": -0.66, "hydrogen_bonds_accepted": 1, "angle_from_the_leaving_atom": 79}, {"atoms": "Al6–O12", "group": "OH", "length_ang": 1.772, "bond_order": 0.63, "charge": -0.99, "hydrogen_bonds_accepted": 0, "angle_from_the_leaving_atom": 170}]}, {"point": "the products' complex", "molecules": "AlH₁₄N₄O₂⁺ + AlH₁₁N₃O₂F", "free_energy_at_25_C_kJ_per_mol": {"ωB97M-V": -487.8, "PBE0-D3(BJ)": -458.3, "r²SCAN-D4": -486.5, "LC-ωPBE-D3(BJ)": -487.7, "ωB97M-V in C-PCM": -475.5}, "energy_without_thermal_terms_by_ωB97M-V_kJ_per_mol": -605.7, "centre": "Al6", "centre's_charge": 1.43, "centre's_neighbours": [{"atoms": "Al6–N5", "group": "NH₃(Al), which leaves", "length_ang": 4.112, "bond_order": 0, "charge": -0.8, "hydrogen_bonds_accepted": 0}, {"atoms": "Al6–N7", "group": "NH₃", "length_ang": 2.095, "bond_order": 0.33, "charge": -0.79, "hydrogen_bonds_accepted": 0}, {"atoms": "Al6–N8", "group": "NH₃", "length_ang": 2.079, "bond_order": 0.34, "charge": -0.8, "hydrogen_bonds_accepted": 0}, {"atoms": "Al6–N9", "group": "NH₃", "length_ang": 2.09, "bond_order": 0.33, "charge": -0.79, "hydrogen_bonds_accepted": 0}, {"atoms": "Al6–F10", "group": "F", "length_ang": 1.823, "bond_order": 0.41, "charge": -0.68, "hydrogen_bonds_accepted": 1}, {"atoms": "Al6–O12", "group": "OH", "length_ang": 1.849, "bond_order": 0.52, "charge": -1.03, "hydrogen_bonds_accepted": 0}, {"atoms": "Al6–O13", "group": "OH", "length_ang": 1.859, "bond_order": 0.49, "charge": -0.94, "hydrogen_bonds_accepted": 2}]}], "barrier": {"at_25_C_kJ_per_mol": {"ωB97M-V": 73.0, "PBE0-D3(BJ)": 70.5, "r²SCAN-D4": 70.3, "LC-ωPBE-D3(BJ)": 78.6, "ωB97M-V in C-PCM": 74.1}, "range_over_the_methods_kJ_per_mol": 8.3, "that_range_as_percent_of_ωB97M-V's_barrier": 11, "by_ωB97M-V_it_runs": "from intermediate 1 to saddle 2", "its_parts_by_ωB97M-V_kJ_per_mol": {"energy_in_a_vacuum": 55.2, "the_continuum": 24.8, "zero_point_energy": -7.8, "thermal_enthalpy": 0.0, "minus_T_times_entropy": 0.9}, "the_same_rise_by_the_structures'_B3LYP-D4_kJ_per_mol": 70.2}, "rates": [{"celsius": 25, "barrier_by_ωB97M-V_kJ_per_mol": 73.0, "log10_of_the_rate_per_second_with_1_mol_per_L_of_etchant_with_its_parts_together": {"ωB97M-V": 0.0, "PBE0-D3(BJ)": 0.5, "r²SCAN-D4": 0.5, "LC-ωPBE-D3(BJ)": -1.0, "ωB97M-V in C-PCM": -0.2}}, {"celsius": 80, "barrier_by_ωB97M-V_kJ_per_mol": 73.3, "log10_of_the_rate_per_second_with_1_mol_per_L_of_etchant_with_its_parts_together": {"ωB97M-V": 2.0, "PBE0-D3(BJ)": 2.4, "r²SCAN-D4": 2.4, "LC-ωPBE-D3(BJ)": 1.2, "ωB97M-V in C-PCM": 1.9}}], "net_reaction": {"about": "That bond's reaction with the neutral reagent, between separate molecules in the continuum with no explicit water, each at 1 mol/L but for water, which is pure. The form of [NH2][Al]([NH2])(<-[NH3])[NH][Al]([NH2])([NH2])<-[NH3] that is used has NH₂(Al) and NH₂(Al)(Al) in place of the named form's NH(Al)(Al) and NH₃(Al), since none was found that is clearly lower by ωB97M-V. Against eight measured equilibria, ωB97M-V's net reactions are 28 kJ/mol (109%) too favourable for the four in which HF replaces a borate's OH, and 6 (47%) off on average for the rest. Against the NBS tables (Wagman et al., J. Phys. Chem. Ref. Data 11, Suppl. 2, 1982), ωB97M-V in SMD hydrates a lone HF 14 kJ/mol (43%) too weakly, and a water 4 kJ/mol (16%) too strongly, which by itself makes the side with HF too high.", "smiles": "F + [NH2][Al]([NH2])(<-[NH3])[NH][Al]([NH2])([NH2])<-[NH3] >> [NH2][Al]([NH2])(<-[NH3])[F] + [NH2][Al]([NH2])([NH2])<-[NH3]", "free_energy_at_25_C_kJ_per_mol": {"ωB97M-V": -115.7, "PBE0-D3(BJ)": -105.7, "r²SCAN-D4": -115.0, "LC-ωPBE-D3(BJ)": -110.7, "CCSD(T)": -118.2, "ωB97M-V in C-PCM": -116.4}, "energy_without_thermal_terms_by_ωB97M-V_kJ_per_mol": -98.3}, "starts_in_the_search": 12296, "series": ["M(NH₂)₂(NH₃)–NHM(NH₂)₂(NH₃), in which what changes is the element M", "Al(NH₂)₂(NH₃)–NHAl(NH₂)₂(NH₃) with each etchant"], "structures_ang": {"the separate cluster": ["N -0.288 0.144 -3.298", "Al -0.572 0.514 -1.523", "N -0.086 2.144 -0.761", "N -2.333 0.245 -1.113", "N 0.661 -0.712 -0.620", "Al 0.566 -0.879 1.289", "N 1.920 -1.716 2.155", "N -1.065 -1.556 1.669", "N 0.776 1.016 1.747", "H -0.807 0.620 -4.036", "H 0.639 -0.074 -3.661", "H 0.790 2.569 -1.072", "H -0.787 2.887 -0.780", "H -2.863 -0.549 -1.466", "H 1.614 -0.431 -0.881", "H -2.744 0.535 -0.227", "H 0.549 -1.642 -1.037", "H 2.840 -1.302 2.295", "H 2.007 -2.729 2.211", "H -1.889 -1.361 1.104", "H -1.352 -1.898 2.584", "H 0.412 1.588 0.933", "H 0.258 1.290 2.587", "H 1.750 1.297 1.901"], "the reactants' complex": ["N 1.948 -0.367 -3.274", "Al 1.077 -0.710 -1.421", "N 2.250 0.827 -0.719", "N -0.224 -2.097 -2.240", "N 0.206 -0.874 0.361", "Al -0.500 0.636 1.461", "N -0.834 -0.756 3.029", "N -2.421 0.185 0.815", "N -1.327 1.989 2.854", "F -2.498 -0.442 -1.985", "O 1.215 0.998 2.063", "O -0.551 1.994 0.165", "O -0.246 0.650 -1.959", "O 2.395 -1.962 -1.140", "H 1.724 0.558 -3.649", "H 1.676 -1.038 -3.997", "H 2.051 0.978 0.286", "H 3.246 0.610 -0.801", "H -1.196 -1.746 -2.200", "H -0.193 -2.973 -1.714", "H -0.039 -2.350 -3.214", "H 0.915 -1.312 0.957", "H 2.968 -0.422 -3.217", "H -1.670 -0.586 3.596", "H -2.866 -0.600 1.298", "H -3.060 0.977 0.928", "H -1.208 2.949 2.523", "H -2.329 1.873 3.028", "H -0.875 1.944 3.772", "H 2.110 1.729 -1.182", "H -0.042 -0.737 3.676", "H -0.520 -1.592 0.297", "H 1.348 1.862 2.473", "H -1.180 0.252 -2.045", "H -0.356 1.291 -1.163", "H -2.444 -0.051 -0.195", "H 0.155 2.643 0.278", "H 2.201 -2.607 -0.448", "H -0.909 -1.723 2.703"], "saddle 1": ["N -2.176 0.577 -2.288", "Al -0.120 0.432 -1.864", "N -0.066 2.531 -1.825", "N 1.909 0.569 -1.471", "N -0.595 0.497 0.107", "Al 0.554 0.046 1.617", "N 1.525 -0.699 3.300", "N 1.041 -1.689 0.789", "N -0.903 0.521 2.900", "F -1.355 -2.012 2.192", "O -0.176 -1.425 -1.738", "O 1.746 1.334 1.343", "O -2.158 -2.586 -0.228", "O 0.249 0.509 -3.677", "H -2.359 1.151 -3.115", "H -2.764 0.952 -1.539", "H -0.989 2.974 -1.811", "H 0.438 2.913 -1.020", "H 2.379 1.190 -2.133", "H 2.111 0.918 -0.522", "H 2.370 -0.339 -1.564", "H -0.981 1.425 0.302", "H -2.546 -0.353 -2.499", "H 2.470 -1.033 3.086", "H 0.728 -1.736 -0.202", "H 2.028 -1.954 0.833", "H -0.645 0.754 3.862", "H -1.415 -0.384 2.905", "H -1.547 1.247 2.577", "H 0.406 2.892 -2.659", "H 1.637 0.001 4.040", "H -1.410 -0.118 0.186", "H 0.105 -1.892 -2.534", "H -1.459 -2.197 -0.811", "H 2.504 1.407 1.936", "H 0.496 -2.397 1.296", "H -1.863 -2.370 0.701", "H -0.205 -0.165 -4.200", "H 1.036 -1.491 3.730"], "intermediate 1": ["N 1.354 -0.722 -2.543", "Al 0.175 -1.263 -0.895", "N -1.384 -1.501 -2.322", "N 0.522 -3.305 -1.364", "N -0.372 0.637 -0.673", "Al -0.077 1.874 0.877", "N -0.060 0.340 2.247", "N 1.945 1.560 0.610", "N 0.463 3.132 2.481", "F -0.004 3.340 -0.178", "O 1.773 -1.227 0.044", "O -1.888 2.073 1.284", "O -3.180 -0.303 1.007", "O -0.952 -1.778 0.487", "H 0.843 -0.343 -3.345", "H 2.005 0.012 -2.250", "H -1.705 -0.615 -2.722", "H -2.201 -1.917 -1.869", "H 0.969 -3.478 -2.269", "H -0.327 -3.876 -1.359", "H 1.145 -3.712 -0.663", "H -0.042 1.177 -1.478", "H 1.938 -1.477 -2.910", "H 0.846 0.138 2.676", "H 2.562 1.789 1.393", "H 2.294 2.086 -0.194", "H 0.974 3.951 2.142", "H 1.044 2.710 3.211", "H -0.373 3.489 2.949", "H -1.161 -2.104 -3.119", "H -0.709 0.520 3.016", "H -1.389 0.659 -0.787", "H 1.698 -1.618 0.924", "H -2.413 -0.899 0.807", "H -2.310 2.740 0.727", "H 2.066 0.550 0.398", "H -2.755 0.591 1.112", "H -0.940 -2.701 0.768", "H -0.374 -0.529 1.781"], "saddle 2": ["N 0.344 -1.203 -2.975", "Al -0.008 -1.238 -0.851", "N -1.906 -2.016 -1.386", "N 0.759 -3.223 -1.095", "N -0.710 0.547 -0.882", "Al -0.016 2.090 1.809", "N -1.052 0.525 2.512", "N 1.585 0.888 1.864", "N -1.686 2.682 0.886", "F 0.876 3.063 0.613", "O 1.731 -0.628 -0.545", "O 0.069 3.012 3.320", "O 2.468 1.849 -1.307", "O -0.397 -1.665 0.924", "H -0.215 -0.471 -3.421", "H 1.321 -0.960 -3.155", "H -2.187 -1.851 -2.356", "H -2.613 -1.559 -0.805", "H 1.630 -3.246 -1.633", "H 0.128 -3.882 -1.560", "H 0.977 -3.635 -0.185", "H -0.073 1.200 -1.344", "H 0.161 -2.063 -3.498", "H -0.737 0.279 3.455", "H 1.621 0.264 2.673", "H 2.442 1.447 1.892", "H -2.567 2.619 1.401", "H -1.695 1.988 0.113", "H -1.629 3.617 0.477", "H -2.023 -3.020 -1.225", "H -2.063 0.664 2.586", "H -1.577 0.621 -1.421", "H 2.428 -1.285 -0.426", "H 2.239 0.907 -1.079", "H 0.528 3.861 3.282", "H 1.655 0.287 1.012", "H 1.933 2.366 -0.671", "H -0.845 -2.504 1.085", "H -0.896 -0.328 1.916"], "the products' complex": ["N 0.656 1.968 -3.376", "Al 0.802 1.790 -1.292", "N -1.115 0.969 -1.362", "N -0.153 3.656 -1.219", "N 1.472 -0.156 -1.526", "Al -0.606 -1.654 1.691", "N 0.100 -3.611 1.934", "N 1.356 -0.984 1.855", "N -2.462 -2.547 1.339", "F -0.264 -1.866 -0.087", "O 0.859 1.687 0.533", "O -0.877 -1.659 3.520", "O -1.262 0.059 1.390", "O 2.473 2.528 -1.494", "H 1.259 1.306 -3.872", "H 0.970 2.896 -3.672", "H -1.856 1.633 -1.600", "H -1.343 0.587 -0.426", "H -0.702 3.934 -2.038", "H 0.545 4.391 -1.082", "H -0.786 3.713 -0.417", "H 0.876 -0.833 -1.020", "H -0.281 1.846 -3.771", "H 1.035 -3.654 2.347", "H 1.661 -0.884 2.825", "H 2.043 -1.586 1.394", "H -2.470 -3.135 0.502", "H -2.794 -3.129 2.112", "H -3.178 -1.831 1.192", "H -1.212 0.195 -2.024", "H -1.847 0.394 2.081", "H 2.409 -0.232 -1.123", "H -0.499 -4.169 2.548", "H 0.081 1.241 0.926", "H -0.994 -0.778 3.896", "H 1.436 -0.055 1.415", "H 1.554 -0.499 -2.487", "H 2.955 2.579 -0.659", "H 0.157 -4.112 1.044"]}, "run_times": ["search by a learned potential (OrbMol-v2) plus a model of solvation (39 atoms): 978 s on 32 vCPUs (AMD EPYC).", "convergence of saddles, with the descents to their ends, by B3LYP-D4 in C-PCM water, in PySCF, 2 runs (39 atoms): 1,242 to 1,402 s each on 16 vCPUs (AMD EPYC, Intel Xeon).", "relaxation of the lowest candidates by B3LYP-D4 in C-PCM water, in PySCF, 5 runs (39 atoms): 468 to 950 s each on 16 vCPUs (AMD EPYC).", "search by a learned potential (OrbMol-v2) plus a model of solvation, 9 runs (12 to 39 atoms): 32 to 1,534 s each on 16 vCPUs (AMD EPYC, Intel Xeon).", "vibrations by B3LYP-D4 in C-PCM water, in PySCF, 5 runs (39 atoms): 1,282 to 2,584 s each on 32 vCPUs (AMD EPYC, Intel Xeon).", "def2-TZVPD single points in PySCF, in four functionals in SMD water, and in ωB97M-V also in C-PCM and a vacuum, 6 runs (39 atoms): 1,095 to 2,426 s each on 8 vCPUs (AMD EPYC, Intel Xeon).", "relaxation of the lowest candidates by B3LYP-D4 in C-PCM water, in PySCF, 2 runs (24 atoms): 136 to 383 s each on 8 vCPUs (AMD EPYC, Intel Xeon).", "vibrations by B3LYP-D4 in C-PCM water, in PySCF, 2 runs (24 atoms): 477 to 552 s each on 16 vCPUs (AMD EPYC).", "def2-TZVPD single points in PySCF, in four functionals in SMD water, and in ωB97M-V also in C-PCM and a vacuum, 6 runs (2 to 24 atoms): 11 to 845 s each on 4 vCPUs (AMD EPYC).", "relaxation of the lowest candidates by B3LYP-D4 in C-PCM water, in PySCF, 8 runs (2 to 15 atoms): 12 to 194 s each on 4 vCPUs (AMD EPYC, Intel Xeon).", "vibrations by B3LYP-D4 in C-PCM water, in PySCF, 4 runs (2 to 15 atoms): 7 to 311 s each on 4 vCPUs (AMD EPYC, Intel Xeon).", "search by a learned potential (OrbMol-v2) plus a model of solvation (2 atoms): 11 s on 4 vCPUs (AMD EPYC)."]}